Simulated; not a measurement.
{"formula": "CeCu6O8I", "space_group": "Fm-3m", "property": "band gap", "method": {"name": "HSE06, without phonons or spin–orbit coupling", "program": "dft", "known_error": "In our tests HSE06 and r²SCAN disagreed on which magnets are half-metals, as on Co₂MnSi and Co₂FeSi, and we have no test of one spin's gap against measurement."}, "notes": ["HSE06 exaggerates a metal's splitting of the spins, and can make a half-metal of one that really has no such gap, or no moments.", "The calculation keeps the crystal's symmetry, so it could miss a gap that needs orbitals or charges to order, or atoms to pair.", "The remaining notes are on the crystal's structure and ground state.", "r²SCAN leaves the 4f electron of trivalent Ce at the Fermi level, which can make an insulator a metal. A partly filled 4f shell has several states in r²SCAN, and a calculation can end in one that is up to 0.1 eV per atom above the lowest. r²SCAN binds monovalent Cu in oxides too weakly against divalent Cu and the metal, by about 0.1 eV for each Cu atom in our test against measurement. So it makes Cu₂O unstable against CuO and Cu, though the real one is stable.", "Without a U, r²SCAN can turn an insulating oxide or halide with moments into a metal.", "r²SCAN can give a metal moments that are too large, or that the real one lacks, and can choose the wrong order."], "caution": "The crystal's structure or ground state is in some doubt; see the notes after the results.", "structure": {"cell": {"a": 9.322}, "sites": [["Ce", "4a", 0, 0, 0], ["Cu", "24d", 0, 0.25, 0.25], ["O", "32f", 0.1446, 0.1446, 0.1446], ["I", "4b", 0.5, 0.5, 0.5]], "relaxed_in": "r²SCAN", "starting_structure": "a guess, made by putting other elements into another crystal's structure, and relaxing or resizing it with learned potentials"}, "values": {"band_gap_eV": 0.0, "gap_of_one_spin_eV": 2.67, "sizes_of_the_largest_moments_within_atomic_spheres_μB": {"Cu": 0.71}}, "ground_state": {"method": "r²SCAN", "program": "dft", "energy_above_hull_meV_per_atom": 5, "band_gap_eV": 0.0, "band_gap_with_spin_orbit_eV": 0.0, "magnetic_order": "ferrimagnetic"}, "notes_on_the_results": {"notes": ["The valence and conduction bands overlap, by at least 0.10 eV.", "It is a half-metal in HSE06: the minority spin has a gap of 2.67 eV, with the Fermi level about 0.4 eV above the gap's lower edge.", "In r²SCAN it is a half-metal too.", "The remaining notes are on the crystal's structure and ground state.", "In its magnetic order, a distortion shifts atoms by up to 0.01 Å, which is averaged out in the structure that is given."]}, "run_times": {"this_property": ["HSE06 single point with band energies, 2 runs (16 atoms, 75 k-points, bands at 10 k-points, spin-polarised): 6.3 to 8.8 min each on 16 vCPUs (Intel Xeon).", "PBEsol+U single point, 2 runs (16 atoms, 16 k-points, spin-polarised): 16 to 22 s each on 4 vCPUs (Intel Xeon).", "PBEsol+U search for the lowest filling of the orbitals (16 atoms, 16 k-points, spin-polarised, light settings): 15 s on 4 vCPUs (Intel Xeon).", "Together these used 4.1 vCPU-hours."]}}